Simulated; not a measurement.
{"formula": "HfZrCu2", "space_group": "P4/mmm", "property": "orbital make-up of the electronic states", "method": {"name": "r²SCAN, with Löwdin's projections of the states", "program": "our DFT code", "known_error": "In our tests on 61 crystals, our DFT code and VASP agreed within 0.05 eV on a centre and 1 point on a share nine times in ten, but another choice of orbitals often changes a share by 10 to 60% of itself, and typically moves a centre by 0.1 eV, or by 0.3 for an early metal's d and 0.7 for a metal's p."}, "notes": ["Our DFT code projects the states on free atoms' orbitals, made orthogonal by Löwdin's method, and our own script averages over energy, so counts and shares are approximate.", "A shell's centre is the mean energy of the middle 80% of its filled states, over all its element's atoms, and its marks are the means around their 10% and 90% points. Its count includes its share of the bonds, so a formally empty shell has one too.", "Energies are from the Fermi level, and states are counted down to −12 eV, or −17 for Hf 5d and Zr 4d. A shell may have gaps between its marks, so its centre is a mean and needn't be a level. Weight in a distant band can pull a mark far out, and the centre too.", "Densities of states are of both spins, and are converged to about 5%, except beside narrow peaks and in dips. Those at the Fermi level are averaged over about 0.1 eV, so beside a steep edge they take in its tail.", "The rest of the states lies in shells that aren't named, such as most elements' outer s, or in no orbital, as between the atoms. Most metals' empty p shells aren't projected on, so their neighbours' counts and shares take in part of that weight.", "These states are calculated without spin–orbit coupling, which would split Hf 5d.", "The remaining notes are on the crystal's structure and ground state.", "r²SCAN can give a metal moments that are too large, or that the real one lacks, and can choose the wrong order."], "structure": {"cell": {"a": 3.235, "c": 6.528}, "sites": [["Hf", "1a", 0, 0, 0], ["Zr", "1b", 0, 0, 0.5], ["Cu", "2h", 0.5, 0.5, 0.2305]], "relaxed_in": "r²SCAN", "starting_structure": "a calculated one from the Alexandria database"}, "values": {"filled_shells": {"Hf 5d": {"electrons_per_atom": 3.3, "centre_eV": -2.36, "lower_mark_eV": -4.7, "upper_mark_eV": -0.3}, "Zr 4d": {"electrons_per_atom": 3.2, "centre_eV": -1.84, "lower_mark_eV": -4.4, "upper_mark_eV": -0.3}, "Cu 3d": {"electrons_per_atom": 9.6, "centre_eV": -3.45, "lower_mark_eV": -4.1, "upper_mark_eV": -2.5}}, "states_at_the_fermi_level_per_eV_per_atom": 0.62, "mean_states_per_eV_per_atom_in_ranges_from_the_fermi_level": {"−1.5 to 0 eV": 0.78, "−0.3 to 0 eV": 0.78, "0 to 0.3 eV": 0.48, "0 to 1.5 eV": 0.66}, "shares_at_the_fermi_level_percent": {"Hf 5d": 40, "Zr 4d": 28, "Cu 3d": 10, "the rest": 22}, "states_at_the_fermi_level_per_eV_per_atom_of_its_element": {"Hf 5d": 0.99, "Zr 4d": 0.7, "Cu 3d": 0.13}}, "ground_state": {"method": "r²SCAN", "program": "our DFT code", "energy_above_hull_meV_per_atom": 54, "magnetic_order": "ferromagnetic"}, "notes_on_the_results": {"notes": ["Within 1.5 eV of the Fermi level the density of states, per eV and atom and averaged over about 0.1 eV, is highest (1.05) at +0.55 eV. It stays above half of that from +0.28 to +0.93 eV. Within 1.5 eV of the Fermi level it is lowest (0.43) at +1.05 eV."]}, "run_times": {"this_property": ["Our DFT code, r²SCAN single point with density of states (4 atoms, 726 k-points, 4,000-point k-mesh for the density of states, spin-polarised): 86 s on 4 vCPUs (Intel Xeon)."]}}